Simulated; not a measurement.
{"formula": "MgGaBi", "space_group": "Pnma", "property": "electric field gradients and quadrupole couplings", "method": {"name": "r²SCAN+rVV10", "program": "dft", "known_error": "In our tests on 74 crystals, 83 quadrupole couplings of various elements lay typically 10% from the measured ones, and within 25% four times in five, though small ones can be far off."}, "notes": ["The gradients are for atoms at rest. Vzz is the tensor's principal value of largest size. A coupling is the size of eQVzz/h, for the isotope's tabulated quadrupole moment Q (Stone, IAEA, INDC(NDS)-0833, 2021, and for Bi arXiv:2503.19488). The gradients are calculated with harder PAW data than usual, which can change the gradients at elements other than Bi by about a tenth.", "Spin–orbit coupling is left out, which can move the gradients at and beside Bi. In our tests it moved some heavy elements' by next to nothing, and Bi's in Bi₂Se₃ by over half."], "caution": "Some of these results are doubtful; see the notes after them.", "values": {"sites": {"Mg": {"Vzz_1e21_V_per_m2": 0.35, "asymmetry": 0.39, "isotope": "25Mg", "quadrupole_coupling_size_MHz": 1.67, "highest_NQR_line_MHz": 0.486}, "Ga": {"Vzz_1e21_V_per_m2": -5.06, "asymmetry": 0.14, "isotope": "69Ga", "quadrupole_coupling_size_MHz": 20.9, "highest_NQR_line_MHz": 10.5}, "Bi": {"Vzz_1e21_V_per_m2": -13.5, "asymmetry": 0.77, "Vzz_axis": "towards a neighbouring Mg", "isotope": "209Bi", "quadrupole_coupling_size_MHz": 138, "highest_NQR_line_MHz": 21.8}}}, "structure": {"cell": {"a": 7.76, "b": 4.826, "c": 8.148}, "sites": [["Mg", "4c", 0.12, 0.25, 0.0671], ["Ga", "4c", 0.0071, 0.25, 0.7056], ["Bi", "4c", 0.2282, 0.25, 0.4118]], "relaxed_in": "r²SCAN+rVV10", "starting_structure": "a calculated one from the Alexandria database"}, "ground_state": {"method": "r²SCAN+rVV10", "program": "dft", "energy_above_hull_meV_per_atom": 140, "magnetic_order": "none"}, "notes_on_the_results": {"notes": ["At Bi, a coarser mesh of k-points changes the gradient by 6%.", "By Löwdin's projections, Bi's p orbital along the axis of Vzz holds 1.35 electrons, and the two across it 1.28 each on average. These counts move charge from anions to cations, so they compare only between sites with like neighbours, and to about 0.03 electron. In our tests an imbalance of under 0.2 electron followed the gradient poorly.", "At Mg and Ga, a coarser mesh of k-points may change the gradient by up to a quarter, or by 0.04 × 10²¹ V/m² where it is small."]}, "run_times": {"this_property": ["r²SCAN+rVV10 single point with electric field gradients, 2 runs (12 atoms, 800 eV cutoff): 47 s (300 k-points) and 95 s (616 k-points) on 16 vCPUs (Intel Xeon).", "r²SCAN+rVV10 single point (12 atoms, 300 k-points): 20 s on 16 vCPUs (Intel Xeon).", "Together these used 43 vCPU-minutes."]}}